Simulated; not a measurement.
{"title": "A matched pair for the selective deposition of Ru: RuO₄, with no inhibitor, on O-covered W and on SiO₂", "precursor": "RuO₄ [ruthenium tetroxide]", "co-reactant": "H₂ [hydrogen]", "series": ["Selective deposition: RuO₄ [ruthenium tetroxide], with no inhibitor, on two surfaces. The first is each member in turn, and the second is amorphous SiO₂ with 4.1 OH per nm²", "Selective deposition: each precursor, with no inhibitor, on two surfaces. The first is W(110), with half a layer of O in threefold hollows (2×1), and the second is amorphous SiO₂ with 4.1 OH per nm²"], "method": "Plane-wave PAW DFT, on periodic slabs. Learned potentials quenched any glass and proposed the poses and paths, and r²SCAN+rVV10 refined the lowest, so it gives the structures, bond lengths and charges. The other functionals' energies are single points on those structures, with hybrids only where the slab has a gap. A lower pose or path may exist, and only a few sorts of first reaction were searched.", "known_errors": "Such calculations failed our test of whether they predict a measured selectivity. A kinetic rule, which we fixed beforehand, turned their energies into a call of growth on one surface, on the other, or with no selectivity. It was right for 22 of 50 published cases (44%), where always saying “no selectivity” is right for 25. Of the 25 selective cases it got 6 and had 3 backwards, and it called 9 of the other 25 selective. Where all the functionals agreed it was right for 19 of 38. On 24 further cases it got 11, as does that same guess. This tests the slabs, the energies and that rule together, and says nothing of any one energy's accuracy. The simpler comparisons of rates that are given here weren't tested themselves, and neither they nor the methods' agreement should be read as a forecast of whether or where a film grows. Each surface is one small, ideal patch, which is taken to stay as it is. A rate is that of the most reactive site that was found, however scarce, so a face with few such sites can seem as reactive as one with many. Steps, grain boundaries, dirt, later reactions, the precursor's decomposition in the gas and the growth of nuclei are left out, so a ratio of first steps' rates isn't a film's selectivity. This method's transition states missed our check against measurements: r²SCAN+rVV10 put 18 of 19, mostly of small molecules on silicon and metals, lower against the gas than experiments do, and was off by 0.38 eV on average (76% of their mean size, or 3.7 decades in a rate at 250 °C), and rev-vdW-DF2 by 0.30 eV (59%). A second check judged r²SCAN+rVV10's mean errors by pass marks that we fixed beforehand. Its measurements are mostly of small molecules, and its desorptions mostly of weakly bound ones, near 200 K. The 55 free-energy barriers to desorption from metals were 22% off, mostly too high, which passes, but is no better than guessing one value for all (rev-vdW-DF2 was 30% off, mostly too low, and misses). Without Au and Ag r²SCAN+rVV10's error is 32%, which would miss. The 31 on bare oxides and graphite were 18% off, which passes (rev-vdW-DF2 was 29% off, and misses). The 20 prefactors of desorption were 1.5 decades off, mostly too high, which only just passes, but is no better than guessing one value for all. The 16 free-energy barriers to a first reaction on metals were 26% off, mostly too low, which misses (rev-vdW-DF2 was 26% off, mostly too low, and misses). The 14 free-energy barriers to a layer's decomposition on metals were 51% off, mostly too high, which misses, and is no better than guessing one value for all (rev-vdW-DF2 was 50% off, and misses). The worst was four times too high, in a perfect layer that left its fragments no free site, and 3 more layers gave no value. The 10 chances that a precursor reacts at a collision were 4.2 decades off, too high in 8, which misses, and is no better than guessing one value for all (rev-vdW-DF2 was 4.0 decades off, too high in 8, and misses). About half of those references are our estimates from the dose that saturates a face, whereas the calculation is for its best site. The 12 chances that H₂ or CH₄ reacts at a collision with a metal were 1.6 decades off, too high in 12, which passes (rev-vdW-DF2 was 1.0 decades off, too high in 10, and passes). The 43 full layers' densities were 27% off, which misses. On metals the outcome was right for 42 of 43 molecules that react on heating, and 18 of 27 that leave whole, which misses. Another 5 of its slowest cases hadn't ended. No rate was checked for a precursor of Mo, Ru or Hf, on a native oxide, or for any precursor on a layer. The SiO₂ slab isn't in its lowest form. The values here count from the slab as it was prepared, unless they say otherwise.", "definitions": "Energies are electronic ones, in eV, with no zero-point term. A binding energy, a top and a reaction energy count from the surface and the molecule apart, and are negative where they lie lower. A reaction's top is its highest saddle, or what stands in for one, and its products may lie higher still. Its barrier is that top above the whole molecule's bound state, as it's given. No barrier was searched between that state and the gas or a path's start, so the desorption barrier is taken as the binding's size. A reaction's values are those of the site where its path was followed, and its product may lie lower at another. A table of the fastest reaction's rates takes each method's own fastest at each temperature. A star marks what is bound to the surface, and ·H a molecule or ligand that has taken up a hydrogen.", "rates": {"about": "Rates are by transition-state theory, from each named method's energies on r²SCAN+rVV10's structures, with a value for each temperature. The spread is the range of the methods' logarithms. rev-vdW-DF2 and optB88-vdW are close kin, so their agreement shows little. Gases are ideal, with their translation, rigid rotation, symmetry number and spin. Calculated vibrations are r²SCAN+rVV10's harmonic ones, of the whole molecule and of the surface's light atoms that it engages. A small imaginary one counts as real, and any under 50 cm⁻¹ is raised to that. Estimated vibrations come from a rule of ours, which turns a gas's rigid motions into soft vibrations and is fitted to calculated ones, so their prefactors are only typical ones. On 919 calculated states, most of them outside that fit, it misses the free energy's thermal part by 12% on average (about 13-fold in a rate at 280 °C), and by far more with bulky ligands, so it's shifted to match a like calculated state where there is one. Every site is taken to cover 0.2 nm², to match the calculated one, to ignore its neighbours and to trap each molecule that strikes it while it's empty. Desorption follows from that by detailed balance. “At once” marks a constant over kT/h, about 10¹³ s⁻¹, where this theory fails and no spread is given. A reaction's rate is how fast an unreacted site is converted for good, if that were its only reaction. A product can fall back until its by-product leaves, or until a further step uses it up, which is assumed to take a second. Only the time that a site spends unreacted is counted, so a rate can exceed that step's. An H atom that splits off an arriving molecule on a metal is assumed not to return. The rate includes the wait for a molecule, so it can't exceed the collisions, and methods that all reach that limit may still differ on the barrier. Tunnelling, other conformers and a weakly bound molecule's free gliding are left out, so the spread isn't the whole error. These are single steps on an ideal face, and not rates of growth.", "celsius": [150, 250, 350], "pressures_Pa": {"precursor": 10, "co-reactant": 100}}, "surfaces": {"O-covered W": {"is": "W(110), with half a layer of O in threefold hollows (2×1)", "work_function_eV": {"r²SCAN+rVV10": 5.13}}, "SiO₂": {"is": "amorphous SiO₂ with 4.1 OH per nm²", "note": "This is one patch of 1.5 nm² of one glass, whose sites differ from each other and from other patches'. It has strained small rings, and hollows about 5 Å deep.", "slab's_band_edges_from_the_vacuum_eV": {"r²SCAN+rVV10": {"highest_filled": -8.15, "lowest_empty": -1.93}, "HSE06-D3(BJ)": {"highest_filled": -9.09, "lowest_empty": -1.75}}}}, "precursor_on_the_clean_surfaces": {"O-covered W": {"cell": "1.13 nm², 72 atoms before the gas, 3×3 k-points and 540 eV", "doubts": ["Some of these results are doubtful; see the notes after them."], "whole_molecule": {"held_by": "9 bonds between its O and the face's W and 1 bond between its Ru and the face's W", "shortest_distances_Å": {"its O to the face's W": 2.06, "its Ru to the face's W": 2.8}, "its_most_stretched_bond": "Ru–O, by 25%", "bader_charge_of_the_bound_molecule_e": -2.48, "binding_energy_eV": {"r²SCAN+rVV10": -7.41, "rev-vdW-DF2": -6.49, "optB88-vdW": -6.54, "spread": "0.92 eV (12%)"}, "vibrations": "calculated", "desorption": {"log10_prefactor_per_second_at_250_C": 17.5, "log10_rate_constant_per_second": {"r²SCAN+rVV10": [-69.8, -53.1, -41.8], "rev-vdW-DF2": [-58.9, -44.2, -34.3], "optB88-vdW": [-59.5, -44.7, -34.8], "spread": [10.9, 8.9, 7.5]}}}, "fastest_reaction_by_r²SCAN+rVV10_at_250_C": {"equation": "RuO₄ → RuO₃* + O*", "doubts": ["Some of these results are doubtful; see the notes after them."], "sort": "scission of its Ru–O bond", "lengths_at_its_top_Å": {"Ru–O, parting": 2.55}, "bader_charge_of_the_gas's_atoms_at_its_end_e": -2.57, "barrier_eV": {"r²SCAN+rVV10": 0.25, "rev-vdW-DF2": 0.28, "optB88-vdW": 0.27, "spread": "0.03 eV (12%)"}, "top_eV": {"r²SCAN+rVV10": -7.16, "rev-vdW-DF2": -6.21, "optB88-vdW": -6.27, "spread": "0.95 eV (13%)"}, "reaction_energy_eV": {"r²SCAN+rVV10": -7.46, "rev-vdW-DF2": -6.44, "optB88-vdW": -6.48, "spread": "1.02 eV (14%)"}, "vibrations": "calculated", "log10_prefactor_per_second_at_250_C": 13.1, "notes_on_the_results": {"doubts": ["By r²SCAN+rVV10 at 250 °C its product mostly falls back, so its rate rests on the assumed further step, and would be higher if that is quicker, as when its parts move apart on the metal or one of them desorbs.", "Another proposed path, which might be lower, came to nothing in DFT.", "One of its bonds parts where no saddle was located, so its saddle is that of another stage."]}}, "log10_rate_of_the_fastest_reaction_per_site_per_second": {"r²SCAN+rVV10": [0.8, 0.7, 0.6], "rev-vdW-DF2": [-0.3, -0.2, -0.1], "optB88-vdW": [-0.5, -0.4, -0.3], "spread": [1.3, 1.1, 0.9]}, "notes_on_the_results": {"doubts": ["The face has rearranged under the bound molecule, in that 2 of its W–O bonds parted. The binding includes that, and no barrier to it was searched for.", "The bound molecule has a bond far longer than in the gas (Ru–O, by 25%), so it's only loosely called whole."]}}, "SiO₂": {"cell": "1.45 nm², 101 atoms before the gas, 1×1 k-points and 540 eV", "whole_molecule": {"held_by": "no bond or hydrogen bond, going by distances", "shortest_distances_Å": {"its Ru to the face's O": 3.24}, "bader_charge_of_the_bound_molecule_e": -0.02, "binding_energy_eV": {"r²SCAN+rVV10": -0.64, "rev-vdW-DF2": -0.49, "optB88-vdW": -0.7, "HSE06-D3(BJ)": -0.7, "ωB97M-V": -0.62, "spread": "0.21 eV (33%)"}, "vibrations": "calculated", "desorption": {"log10_prefactor_per_second_at_250_C": 15.2, "log10_rate_constant_per_second": {"r²SCAN+rVV10": [8.9, 10.1, 10.9], "rev-vdW-DF2": [10.6, 11.5, 12.1], "optB88-vdW": [8.2, 9.5, 10.4], "HSE06-D3(BJ)": [8.2, 9.6, 10.5], "ωB97M-V": [9.1, 10.3, 11.1], "spread": [2.4, 2.0, 1.7]}}}, "fastest_reaction_by_r²SCAN+rVV10_at_250_C": {"equation": "O–H* + RuO₄ → O–RuO₃(OH)*", "doubts": ["Some of these results are doubtful; see the notes after them."], "sort": "addition of the face's O–H to its oxo ligand", "lengths_at_its_top_Å": {"O–H, parting": 1.39, "H–O, forming": 1.07, "Ru–O, forming": 2.22}, "bader_charge_of_the_gas's_atoms_at_its_end_e": -0.1, "barrier_eV": {"r²SCAN+rVV10": 1.28, "rev-vdW-DF2": 1.2, "optB88-vdW": 1.24, "HSE06-D3(BJ)": 1.5, "ωB97M-V": 1.59, "spread": "0.39 eV (30%)"}, "top_eV": {"r²SCAN+rVV10": 0.64, "rev-vdW-DF2": 0.71, "optB88-vdW": 0.53, "HSE06-D3(BJ)": 0.81, "ωB97M-V": 0.97, "spread": "0.44 eV (69%)"}, "reaction_energy_eV": {"r²SCAN+rVV10": 0.51, "rev-vdW-DF2": 0.62, "optB88-vdW": 0.41, "HSE06-D3(BJ)": 0.64, "ωB97M-V": 0.67, "spread": "0.26 eV (51%)"}, "vibrations": "calculated", "log10_prefactor_per_second_at_250_C": 11.0, "notes_on_the_results": {"doubts": ["By r²SCAN+rVV10 at 250 °C its product mostly falls back, so its rate rests on the assumed further step, and would be higher if that is quicker."]}}, "log10_rate_of_the_fastest_reaction_per_site_per_second": {"r²SCAN+rVV10": [-19.1, -17.8, -16.9], "rev-vdW-DF2": [-20.4, -18.8, -17.7], "optB88-vdW": [-17.9, -16.8, -16.0], "HSE06-D3(BJ)": [-20.7, -19.1, -17.9], "ωB97M-V": [-21.1, -19.4, -18.2], "spread": [3.2, 2.6, 2.2]}}}, "co_reactant_on_the_clean_surface": {"O-covered W": {"cell": "1.13 nm², 72 atoms before the gas, 3×3 k-points and 540 eV", "whole_molecule": {"held_by": "no bond or hydrogen bond, going by distances", "shortest_distances_Å": {"its H to the face's W": 3.4}, "bader_charge_of_the_bound_molecule_e": 0.0, "binding_energy_eV": {"r²SCAN+rVV10": -0.06, "rev-vdW-DF2": -0.06, "optB88-vdW": -0.07, "spread": "0.01 eV"}, "vibrations": "calculated", "desorption": {"log10_prefactor_per_second_at_250_C": 11.5, "log10_rate_constant_per_second": {"r²SCAN+rVV10": [11.8, 11.7, 11.7], "rev-vdW-DF2": [11.8, 11.8, 11.7], "optB88-vdW": [11.6, 11.6, 11.6], "spread": [0.2, 0.2, 0.1]}}}, "fastest_reaction_by_r²SCAN+rVV10_at_250_C": {"equation": "H₂ → H* + H*", "doubts": ["Some of these results are doubtful; see the notes after them."], "sort": "a reaction in which its H–H bond parts", "lengths_at_its_top_Å": {"H–H, parting": 0.76}, "bader_charge_of_the_gas's_atoms_at_its_end_e": -0.85, "barrier_eV": {"r²SCAN+rVV10": 0.07, "rev-vdW-DF2": 0.11, "optB88-vdW": 0.13, "spread": "0.06 eV"}, "top_eV": {"r²SCAN+rVV10": 0.01, "rev-vdW-DF2": 0.06, "optB88-vdW": 0.05, "spread": "0.05 eV"}, "reaction_energy_eV": {"r²SCAN+rVV10": -1.09, "rev-vdW-DF2": -0.88, "optB88-vdW": -0.78, "spread": "0.31 eV (28%)"}, "vibrations": "calculated and estimated", "log10_prefactor_per_second_at_250_C": 10.4, "notes_on_the_results": {"doubts": ["By r²SCAN+rVV10 at 250 °C its H could return within a second, so its rate holds only if that H is carried off.", "Its saddle is very loose, or another motion's."]}}, "log10_rate_of_the_fastest_reaction_per_site_per_second": {"r²SCAN+rVV10": [4.2, 4.3, 4.4], "rev-vdW-DF2": [3.6, 3.8, 4.0], "optB88-vdW": [3.6, 3.9, 4.0], "spread": [0.6, 0.5, 0.4]}, "other_reactions": [{"equation": "H₂ → H* + H*, on the face's metal atoms", "r²SCAN+rVV10": {"top_eV": 0.0, "reaction_energy_eV": -1.1}}, {"equation": "H₂ → H* + H*, with one H going to the face's O", "doubts": ["Some of these results are doubtful; see the notes after them."], "r²SCAN+rVV10": {"top_eV": 0.83, "reaction_energy_eV": -0.19}, "notes_on_the_results": {"doubts": ["At 250 °C its product mostly falls back.", "Another proposed path, which might be lower, came to nothing in DFT."]}}]}}, "comparison": {"about": "These are calculated steps on ideal slabs, and no forecast of whether or where a film grows, even where the methods agree. A rule that we built on such steps called 22 of 50 published cases of selective deposition rightly (44%), where always saying “no selectivity” gets 25. What follows comes from the same states as the rates above. The precursor's uptake is how often an empty site gains it for at least a second. Where the bound molecule stays that long, every collision is assumed to count, less any that a calculated saddle before that state turns back. Otherwise it's the collisions times the chance of its likeliest reaction that leaves its central atom there. It has a range where a product can fall back or carry that atom off, or where the whole molecule, if it ignored its neighbours, would fill most sites but leaves within a second, as the further step that uses that state up takes a second or no time. Where r²SCAN+rVV10 has a by-product leave within that second, its calculated exit is the further step, and gives no range.", "log10_of_the_precursor's_uptake_on_O-covered W_over_that_on_SiO₂": {"r²SCAN+rVV10": ["11.3 to 23.4", "10.0 to 22.0", "9.1 to 21.1"], "rev-vdW-DF2": ["12.2 to 24.7", "10.7 to 23.1", "9.6 to 21.9"], "optB88-vdW": ["10.1 to 22.2", "9.0 to 21.1", "8.2 to 20.3"], "spread": [2.5, 2.0, 1.6]}, "at_250_C": "By r²SCAN+rVV10, on O-covered W the precursor binds by 7.4 eV and stays, and is assumed to be taken up at every collision, which is an upper limit, as any barrier on its way in is left out. On O-covered W its bound state already has a bond far longer than in the gas, and so is partly reacted. On O-covered W the face has to rearrange to reach its bound state. On SiO₂ the precursor is taken up by reacting (O–H* + RuO₄ → O–RuO₃(OH)*), at under 10^-10 s⁻¹, or at about 10^-6 s⁻¹ if that product, which can fall back, is used up at once. Its calculated uptake is at least tenfold faster on O-covered W by all 3 methods."}, "run_times": {"about": "Measured hours of all the calculations that this pair draws on, most of which other records share. A card is a GPU.", "programs": ["dft", "dft", "PET-MAD-S 1.6.0", "simple-dftd3 1.7"], "r²SCAN+rVV10": {"core_hours": 937.08}, "rev-vdW-DF2": {"core_hours": 36.56}, "optB88-vdW": {"core_hours": 64.23}, "HSE06-D3(BJ)": {"core_hours": 0.04, "card_hours": 0.03}, "ωB97M-V": {"core_hours": 0.08, "card_hours": 0.05}, "searches, and other runs": {"core_hours": 103.58, "card_hours": 0.04}}}